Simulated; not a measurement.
{"formula": "LiDySe2", "space_group": "R-3m", "property": "Bader charges", "method": {"name": "r²SCAN, with Bader's analysis of the density", "program": "our DFT code", "known_error": "In our tests on ten compounds of lanthanides with 4f in the core, our DFT code's charge on the lanthanide was 0.03 to 0.08 e higher than VASP's, and no other element's differed by more."}, "notes": ["A Bader charge is not an oxidation state: in a salt it's usually smaller, and in an alloy it also counts how the atoms share the space.", "Our own script averages the atoms' charges, and gives any maximum of the density on a bond between two like atoms of a non-metal or metalloid to those atoms.", "The remaining notes are on the crystal's structure and ground state.", "Dy is calculated as trivalent, with its 4f electrons held in the core, so their moment and levels are left out. Its PAW file is pslibrary's, regenerated with an added f projector that was set by agreement with VASP.", "The gap in r²SCAN is typically 20 to 30% too narrow, by our tests."], "caution": "The crystal's structure or ground state is in some doubt; see the notes after the results.", "structure": {"cell": {"a": 4.054, "c": 19.463}, "sites": [["Li", "3a", 0, 0, 0], ["Dy", "3b", 0, 0, 0.5], ["Se", "6c", 0, 0, 0.2504]], "relaxed_in": "r²SCAN", "starting_structure": "a calculated one from the Materials Project"}, "values": {"mean_charges_e": {"Li": 0.91, "Dy": 1.88, "Se": -1.4}, "mean_basin_volumes_Å3": {"Li": 4.1, "Dy": 16.1, "Se": 36.0}}, "ground_state": {"method": "r²SCAN", "program": "our DFT code", "energy_above_hull_meV_per_atom": 0, "magnetic_order_without_4f_moments": "none"}, "notes_on_the_results": {"notes": ["The remaining notes are on the crystal's structure and ground state.", "Learned potentials relaxed some other structures of this formula and put them higher, and DFT didn't calculate them, so one may still be lower."]}, "run_times": {"this_property": ["Our DFT code, r²SCAN single point with Bader charges (4 atoms, 500 k-points): 7 s on 4 vCPUs (AMD EPYC)."]}}